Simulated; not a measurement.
{"title": "Ligand's substitution by a radical, on hydroxylated anatase TiO₂(001), with 4.7 terminal OH per nm²: first Ti(NMe₂)₄ binds at O–H and loses NMe₂ as HNMe₂; and in this step the radical OH replaces the grafted group's NMe₂, which leaves as a radical", "sort": "ligand's substitution by a radical", "process": "Steps of this sort occur in a plasma's half-cycle of atomic layer deposition. These molecules and this surface are one of many combinations that were calculated for comparison, and need not be a working process.", "equation": "O–Ti(NMe₂)₃* + OH → O–Ti(NMe₂)₂(OH)* + NMe₂", "notation": "A star marks what is bound to the surface. The atoms before a grafted atom count the surface's hydrogens that its ligands have taken, and it may be bonded to more. NMe₂ is dimethylamido.", "surface": "hydroxylated anatase TiO₂(001), with 4.7 terminal OH per nm², carrying the product of O–H* + Ti(NMe₂)₄ → O–Ti(NMe₂)₃* + HNMe₂. Its Ti atom is bonded to one O of the face's own", "molecules": ["Ti(NMe₂)₄, tetrakis(dimethylamido)titanium (TDMAT)", "OH, hydroxyl radical"], "series": [{"series": "on several surfaces: first Ti(NMe₂)₄ binds at X–H and loses NMe₂ as HNMe₂; and in this step the radical OH replaces the grafted group's NMe₂, which leaves as a radical", "what_changes": "the surface", "here": "hydroxylated anatase TiO₂(001), with 4.7 terminal OH per nm²"}, {"series": "on hydroxylated anatase TiO₂(001), with 4.7 terminal OH per nm²: first TiL₄ binds at O–H and loses L as HL; and in this step the radical OH replaces the grafted group's L, which leaves as a radical", "what_changes": "the ligand L", "here": "NMe₂"}, {"series": "on hydroxylated anatase TiO₂(001), with 4.7 terminal OH per nm²: first Ti(NMe₂)₄ binds at O–H and loses NMe₂ as HNMe₂; and in this step the radical R replaces the grafted group's NMe₂, which leaves as a radical", "what_changes": "the radical R", "here": "OH"}], "method": {"slab": "The slab was cut from the bulk crystal, with 4 trilayers, of which the lowest 2 are held. Split water has opened every third row of its Ti–O–Ti bridges, at places that were sought with the learned potential PET-MAD and ranked in r²SCAN+rVV10. Its back has the same ending, which is held too. The cell has r²SCAN+rVV10's own lattice constants. The spacing of the opened rows is this cell's, and the slab leaves out the real clean face's reconstruction. One OH in six gives no hydrogen bond. For this record DFT relaxed all but the 63 held atoms of the slab's 153 (Ti₃₇C₆H₂₉N₃O₇₈), in a periodic cell of 11.33 by 11.33 Å at 90° (1.28 nm²) that is 27.5 Å high.", "dft": "Plane-wave PAW DFT in our DFT code, with a cutoff of 540 eV (around which the plane waves fade out), a 2×2 mesh of k-points shifted from Γ by 0.5 and 0.5 of a step, Gaussian smearing of 0.01 eV and a dipole correction. Each gas is one molecule in a box, at the same cutoff. Structures were converged on r²SCAN+rVV10's own forces, to 0.03 eV/Å unless a doubt says otherwise, by our optimiser, in which a learned potential only chooses the next point. Each energy is then a single point with a search for lower electronic states, magnetic ones included. The values in HSE06-D3(BJ), rev-vdW-DF2 and RPBE are such single points on r²SCAN+rVV10's structures, and not those methods' own minima or saddles. RPBE has no dispersion term, so can put a state that dispersion binds, as it does a large adsorbed molecule, far too high.", "search": "Paths were searched with the potential PET-MAD (PET-MAD-S 1.6, learned from r²SCAN without spin), with D3(BJ) added. From 3 choices of reacting atoms it relaxed 160 poses with the bonds half made, tried to climb from 32 of them to saddles, and drove the bonds from 52 other starts, and found 0 paths. A path, or another reaction altogether, may exist.", "zero_point_terms": "They are harmonic, from the vibrations of 15 atoms at and around the reacting bonds, with all the others held. Each is for r²SCAN+rVV10's own states, and needn't suit a method whose value is between others.", "warnings": "The optimiser's points go through the program's interface for dynamics, which can warn of a trajectory's energy whenever the search jumps to an unrelated structure. A real change of electronic state at a given structure shows against its single point, and is then listed as a doubt."}, "known_errors": ["This sort of step hasn't been checked against measurements. Where 17 of our saddles' energies from the gas were set against experiments, mostly for small molecules on silicon and metals, r²SCAN+rVV10 was off by 0.38 eV on average (70% of their mean size), and too low in 16. On the same structures the error was 0.30 eV (55%) in rev-vdW-DF2, 0.28 eV (51%) in RPBE.", "In 97 random steps of this kind, searched with one potential, a second search with twice the tries found a path more than 0.1 eV lower, or one with no barrier, in 16, where barriers averaged 0.9 eV. Three slower ones hadn't ended, and neither search can find a mechanism that wasn't among its routes.", "On our structures, mostly of non-metals, VASP's single points repeated 133 of r²SCAN+rVV10's barriers to 0.008 eV on average (1% of their mean size), and 159 reaction energies to 0.012 eV (1%). A finer k-mesh moved such values by under 0.01 eV on average (under 1%), and by 0.17 eV at most.", "Energies are electronic ones, extrapolated to no smearing, with no zero-point, thermal or entropy terms and no spin–orbit coupling. They hold for this slab and coverage, and the slab's size wasn't varied for this case."], "doubts": ["Some of these results are doubtful; see the notes after them."], "reacting_bonds": {"where_the_product's_search_began": "at the grafted Ti", "bonds_to_form": ["Ti126–O154"], "bonds_to_break": ["Ti126–N146"]}, "outcome": "No path for this step was found, so the barrier is unknown. One search ended thus: “The search with the potential found no path.” The product is the lowest that a separate search with the potential found, relaxed by DFT.", "values": [{"quantity": "barrier", "definition": "No path was found.", "eV": null}, {"quantity": "reaction energy", "definition": "The energy of the products apart less that of the reactants apart. It's negative where the step releases energy.", "eV": {"r²SCAN+rVV10": -1.65, "HSE06-D3(BJ)": -1.56, "rev-vdW-DF2": -1.68, "RPBE": -2.0}, "agreement": "The slab's 3 methods with dispersion agree on the sign, and span 0.12 eV, or 7% of r²SCAN+rVV10's value. RPBE, without dispersion, has the same sign as r²SCAN+rVV10.", "zero_point_term_to_add_eV": {"r²SCAN+rVV10": 0.01}}], "states": {"about": "All of these are r²SCAN+rVV10's, unless a key names another method. An atom's number is its place in the cell, and a bonded neighbour is any atom within about 1.3 times the sum of the covalent radii, which at a saddle can be a mere contact. Stiff vibrations are the harmonic ones above 1300 cm⁻¹, of the atoms around the reacting bonds alone. Atoms' moments are Hirshfeld's. A slab's gap and edges are those of the whole thin slab at its k-points, surface states and underside included, so they aren't the material's own. Those points omit Γ, so they can overstate even the slab's gap, and serve only to compare states. Where a molecule has no bound empty level, its LUMO is a state of its box. The dipole is the whole cell's, and is positive where its positive end is on top.", "in_order": [{"state": "the surface before the step", "is": "a minimum", "lengths_Å": {"Ti126–N146": 1.88}, "bonded_neighbours_Å": {"Ti126": "N146 1.88, N128 1.88, N137 1.88, O119 1.95", "N146": "C147 1.44, C145 1.45, Ti126 1.88"}, "bader_charges_e": {"Ti126": 2.07, "N146": -1.21}, "gap_eV": {"r²SCAN+rVV10": 1.12, "HSE06-D3(BJ)": 2.07}, "band_edges_from_the_vacuum_eV": {"r²SCAN+rVV10": {"highest_filled": -5.37, "lowest_empty": -4.25}, "HSE06-D3(BJ)": {"highest_filled": -6.0, "lowest_empty": -3.93}}, "dipole_e_Å": 0.47}, {"state": "the arriving gas", "is": "a molecule of HO", "stiff_vibrations_per_cm": [3717], "bonded_neighbours_Å": {"O154": "H155 0.97"}, "bader_charges_e": {"O154": -0.56}, "moments_muB": {"molecule": 1.0, "O154": 0.96}, "homo_lumo_gap_eV": {"r²SCAN+rVV10": 2.34, "HSE06-D3(BJ)": 4.1}}, {"state": "the surface after the step", "is": "a minimum", "lengths_Å": {"Ti126–O154": 1.79}, "stiff_vibrations_per_cm": [3551], "bonded_neighbours_Å": {"Ti126": "O154 1.79, O119 1.92, N128 1.87, N137 1.90", "O154": "H155 0.97, Ti126 1.79"}, "bader_charges_e": {"Ti126": 2.15, "O154": -1.2}, "gap_eV": {"r²SCAN+rVV10": 0.82, "HSE06-D3(BJ)": 1.75}, "band_edges_from_the_vacuum_eV": {"r²SCAN+rVV10": {"highest_filled": -5.41, "lowest_empty": -4.59}, "HSE06-D3(BJ)": {"highest_filled": -6.02, "lowest_empty": -4.27}}, "dipole_e_Å": 0.23}, {"state": "the leaving gas", "is": "a molecule of C₂H₆N", "bonded_neighbours_Å": {"N146": "C147 1.43, C145 1.43"}, "bader_charges_e": {"N146": -0.78}, "moments_muB": {"molecule": 1.0, "N146": 0.74}, "homo_lumo_gap_eV": {"r²SCAN+rVV10": 3.27, "HSE06-D3(BJ)": 4.39}}]}, "structures": {"about": "Positions in Å of the reacting groups and the atoms that hold them, with the vacuum along +z. The slab is periodic in its plane, so two bonded atoms may be printed a cell apart. The minima and saddles are r²SCAN+rVV10's.", "the surface before the step": "O119 7.43 5.09 17.07; Ti126 7.20 5.36 18.99; N128 7.49 3.71 19.84; N137 5.51 6.01 19.50; C145 9.82 6.23 19.14; N146 8.49 6.60 19.57; C147 8.43 7.91 20.17; H148 9.82 5.25 18.65; H149 10.23 6.95 18.41; H150 10.52 6.17 19.98; H151 7.41 8.13 20.50; H152 9.10 7.98 21.04; H153 8.73 8.69 19.45", "the surface after the step": "O119 7.55 5.04 17.00; Ti126 7.83 5.52 18.83; N128 7.31 3.96 19.72; N137 6.77 7.03 19.25; O154 9.59 5.85 19.02; H155 10.34 5.66 18.43"}, "notes_on_the_results": {"doubts": ["The prepared surface is metastable. In r²SCAN+rVV10 the step before also gave a product 0.73 eV lower, in which a further proton or ligand had moved."]}, "run_times": ["search for the lowest product with the learned potential PET-MAD and D3(BJ), 2 runs (155 to 163 atoms): 810 to 1,526 s each on 16 vCPUs (AMD EPYC).", "first guesses at the step's saddles with the learned potential PET-MAD and D3(BJ) (163 atoms): 971 s on 16 vCPUs (AMD EPYC).", "relaxations with a learned potential, and not DFT (153 atoms): 48 s on one shared H100.", "checks of the proposed structures with the learned potential PET-MAD and D3(BJ) (163 atoms): 94 s on 8 vCPUs (Intel Xeon).", "r²SCAN+rVV10 relaxation in our DFT code, with the learned potential PET-MAD choosing the steps, 14 runs (126 to 153 atoms): 74 to 1,197 s each on 16 vCPUs (AMD EPYC, Intel Xeon).", "r²SCAN+rVV10 single point in our DFT code, with a search for lower electronic states, 14 runs (126 to 153 atoms): 214 to 1,014 s each on 16 vCPUs (AMD EPYC, AMD EPYC 9755, Intel Xeon, Intel Xeon 6975P-C).", "r²SCAN+rVV10 relaxation of a molecule in our DFT code, with the learned potential PET-MAD choosing the steps (37 atoms): 52 s on 16 vCPUs (AMD EPYC).", "r²SCAN+rVV10 single point of a molecule in our DFT code, with a search for lower electronic states (37 atoms): 44 s on 16 vCPUs (AMD EPYC).", "search for the step's paths with the learned potential PET-MAD and D3(BJ) (155 atoms): 15,440 s on 16 vCPUs (Intel Xeon).", "r²SCAN+rVV10 relaxation of a molecule in our DFT code, with the learned potential PET-MAD choosing the steps, 2 runs (2 to 9 atoms): 30 to 267 s each on 8 vCPUs (AMD EPYC).", "r²SCAN+rVV10 single point of a molecule in our DFT code, with a search for lower electronic states, 2 runs (2 to 9 atoms): 20 to 48 s each on 8 vCPUs (AMD EPYC, AMD EPYC 9755).", "rev-vdW-DF2 single point of a molecule in our DFT code, with a search for lower electronic states, 2 runs (2 to 9 atoms): 20 to 29 s each on 8 vCPUs (AMD EPYC, AMD EPYC 9755).", "RPBE single point of a molecule in our DFT code, with a search for lower electronic states, 2 runs (2 to 9 atoms): 9 to 17 s each on 8 vCPUs (AMD EPYC, AMD EPYC 9755).", "HSE06-D3(BJ) single point of a molecule in our DFT code, with a search for lower electronic states, 2 runs (2 to 9 atoms): 11 to 19 s each on 8 vCPUs (AMD EPYC, AMD EPYC 9755).", "rev-vdW-DF2 single point in our DFT code, with a search for lower electronic states, 4 runs (146 to 153 atoms): 382 to 441 s each on 16 vCPUs (AMD EPYC, Intel Xeon, Intel Xeon 6975P-C).", "RPBE single point in our DFT code, with a search for lower electronic states, 4 runs (146 to 153 atoms): 179 to 461 s each on 16 vCPUs (AMD EPYC, AMD EPYC 9755).", "HSE06-D3(BJ) single point in our DFT code, with a search for lower electronic states, 3 runs (146 to 153 atoms): 37 to 39 s each on one H100.", "r²SCAN+rVV10 force constants by finite differences in our DFT code, 4 runs (146 to 153 atoms): 1,359 to 3,008 s each on 16 vCPUs (AMD EPYC, Intel Xeon, Intel Xeon 6975P-C).", "r²SCAN+rVV10 force constants by finite differences in our DFT code, 2 runs (2 to 9 atoms): 64 to 531 s each on 8 vCPUs (AMD EPYC, AMD EPYC 9755).", "r²SCAN+rVV10 search for saddles and their ends in our DFT code, with the learned potential PET-MAD choosing the steps (155 atoms): 41,922 s on 16 vCPUs (AMD EPYC).", "HSE06-D3(BJ) single point in our DFT code, with a search for lower electronic states (153 atoms): 39 s on one H200."]}